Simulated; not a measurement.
{"material": "amorphous Fe₇₂B₁₆Hf₁₂", "nominal_atomic_percent": {"B": 16.0, "Fe": 72.0, "Hf": 12.0}, "how_its_cells_were_made": "The learned potential PET-OMat-S 1.0 cooled 4 melts of about 100 atoms (starting temperature 3500 to 4000 K) at 95 to 110 K/ps, with its pressure corrected to DFT's, to 45% of their starting temperature, and then to 300 K in a few ps. VASP, in r²SCAN at one k-point, with collinear spin from a ferromagnetic start, then relaxed each glass's atoms and volume at 0 K. So fast a quench leaves more disorder than a real glass has, and the composition may really crystallise or unmix.", "cell": "Number 2 of 4. One cell's values scatter about the glass's.", "atoms_in_the_cell": {"B": 16, "Fe": 72, "Hf": 12}, "structure": {"method": "A learned potential's quench, relaxed in r²SCAN by VASP.", "cubic_cell_side_angstrom": 10.602, "positions_angstrom": {"B": [[0.73, 7.48, 1.52], [4.76, 8.13, 2.12], [2.39, 4.12, 9.8], [3.49, 2.96, 5.12], [7.79, 2.69, 8.71], [1.6, 7.49, 7.38], [8.36, 5.63, 4.97], [2.42, 7.82, 3.8], [9.66, 0.13, 8.65], [4.46, 0.33, 10.23], [0.47, 3.84, 5.36], [5.63, 6.95, 1.33], [8.18, 10.03, 1.06], [5.81, 9.07, 5.21], [2.15, 9.19, 7.85], [10.06, 1.67, 3.88]], "Fe": [[4.33, 4.03, 6.61], [3.97, 9.5, 6.24], [6.5, 4.14, 7.9], [7.73, 0.67, 8.77], [6.79, 8.91, 2.3], [10.31, 5.54, 4.38], [5.46, 4.85, 1.61], [8.67, 7.37, 3.52], [5.76, 2.33, 5.43], [4.6, 10.24, 1.89], [1.48, 0.3, 6.58], [10.2, 6.61, 8.03], [10.25, 2.03, 5.97], [0.44, 1.51, 2.0], [1.14, 5.63, 6.37], [2.64, 8.28, 1.73], [9.17, 6.64, 10.13], [9.5, 4.62, 6.66], [7.6, 6.21, 6.94], [1.56, 6.15, 2.97], [4.04, 1.97, 3.36], [2.57, 5.7, 8.39], [3.17, 2.07, 9.83], [7.76, 9.36, 4.65], [10.54, 10.4, 4.81], [8.87, 3.41, 4.66], [9.28, 10.38, 2.8], [5.8, 7.84, 6.76], [3.73, 7.91, 8.4], [1.74, 8.61, 5.61], [6.45, 0.15, 0.08], [5.42, 0.21, 4.21], [0.22, 3.7, 3.03], [9.04, 0.09, 6.67], [7.87, 2.33, 6.74], [4.92, 5.91, 7.79], [0.39, 8.3, 3.41], [8.63, 4.55, 8.85], [9.27, 1.08, 0.19], [2.92, 9.63, 10.16], [3.69, 6.24, 0.11], [2.63, 0.85, 1.18], [1.03, 0.28, 9.32], [7.62, 6.39, 1.4], [9.32, 8.3, 1.49], [0.44, 4.66, 9.01], [4.87, 1.97, 0.94], [1.34, 5.53, 0.55], [4.49, 4.12, 9.67], [9.97, 6.07, 2.03], [5.52, 9.58, 8.67], [0.74, 9.79, 1.18], [6.93, 0.81, 2.27], [9.53, 9.38, 10.09], [8.08, 4.73, 2.94], [6.67, 4.54, 5.56], [6.42, 0.02, 6.55], [6.35, 3.03, 3.09], [4.3, 8.59, 3.97], [3.41, 0.23, 8.17], [3.83, 6.3, 2.82], [7.3, 8.48, 10.6], [3.69, 1.18, 5.94], [2.28, 4.44, 4.49], [9.89, 2.25, 8.52], [1.02, 2.59, 10.38], [8.01, 1.14, 4.58], [4.93, 8.58, 0.13], [0.11, 9.22, 7.67], [8.73, 2.36, 2.41], [1.6, 2.1, 4.47], [4.67, 4.39, 4.07]], "Hf": [[6.96, 3.11, 0.28], [9.77, 7.68, 5.79], [3.5, 6.56, 5.69], [2.41, 10.33, 3.65], [1.95, 2.97, 7.39], [5.38, 1.89, 8.32], [1.18, 7.77, 9.76], [2.81, 3.74, 1.71], [7.99, 8.62, 8.08], [9.69, 3.99, 0.59], [6.39, 6.24, 9.69], [6.24, 6.71, 3.91]]}}, "density": {"method": "The volume that VASP's r²SCAN gave after the learned potential's quench.", "known_error": "Against 31 measured amorphous metals it was 3% high on average, and its root-mean-square error in a change was 9%.", "g_per_cm3": 8.83}}